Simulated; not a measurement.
{"formula": "AgGaGeO4", "space_group": "I-4", "property": "surface energy and band edges", "of": {"face": "(1 0 1)", "terminations": ["O, with Ag at 0.49 Å beneath it as cut", "O, with Ga at 0.11 Å beneath it as cut"]}, "method": {"name": "r²SCAN on a slab", "program": "dft"}, "notes": ["The cut breaks 4.2 Ag–O (2.39 Å) and 4.2 Ga–O (1.84 Å) bonds per nm², for the two new faces together.", "The slab's two sides differ, so its energy and stress are their means, and any pair of numbers is in the order of the terminations.", "The slab is bare and stoichiometric. A learned potential (PET-OMat) chose its cut.", "The remaining notes are on the crystal's structure and ground state.", "r²SCAN puts Cu's and Ag's filled d levels too high, so such a compound's gap is typically 0.8 to 1.5 eV too narrow, and can close."], "caution": "Some of these results are doubtful; see the notes after them.", "values": {"mean_surface_energy_J_per_m2": null, "ionisation_energy_eV": null, "electron_affinity_eV": null}, "structure": {"cell": {"a": 5.148, "c": 7.786}, "sites": [["Ag", "2a", 0, 0, 0], ["Ga", "2b", 0, 0, 0.5], ["Ge", "2c", 0, 0.5, 0.25], ["O", "8g", 0.1525, 0.2603, 0.3738]], "relaxed_in": "r²SCAN", "starting_structure": "a calculated one from the Alexandria database", "slab": {"atoms": 42, "thickness_A": 25.8, "surface_cell": {"a": 5.15, "b": 5.33, "gamma": 118.9}}}, "ground_state": {"method": "r²SCAN", "program": "dft", "energy_above_hull_meV_per_atom": 67, "magnetic_order": "none"}, "notes_on_the_results": {"notes": ["As cut, the slab has an electric field inside, from a polar cut or from charge that passes between its sides, and it wasn't relaxed. Another termination of this face needn't have one. Such a field tilts a slab's levels, and makes its energy depend on its thickness. So its figures are unreliable, and none is given as a value."], "on_the_method": {"known_error": "None applies, since it gives no value."}}, "run_times": {"this_property": ["The learned potential PET-OMat, first guess at the structure, which DFT may not use (7 atoms): 13 s on 4 vCPUs (Intel Xeon).", "The learned potential PET-OMat, screening and relaxations of candidate slabs, 4 runs (at most 128 atoms): from 76 s (1 face) to 10 min (14 faces) on 16 vCPUs, summing to 16 min.", "r²SCAN relaxation in a fixed cell, 7 runs (cell with vacuum): from 18 s (28 atoms, 12 k-points, 6 steps) to 1.8 min (56 atoms, 9 k-points, 8 steps) on 16 vCPUs, summing to 5.2 min.", "r²SCAN single point, 9 runs: from 8 s (7 atoms, 112 k-points) to 36 s (28 atoms, 6 k-points, cell with vacuum) on 4 vCPUs, summing to 3.0 min.", "r²SCAN single point, 11 runs: from 15 s (28 atoms, 16 k-points, cell with vacuum) to 1.9 min (42 atoms, 121 k-points, cell with vacuum) on 16 vCPUs, summing to 5.4 min.", "r²SCAN single point with band energies, 3 runs (42 atoms, cell with vacuum): from 38 s (12 k-points, bands at 22 k-points) to 43 s (12 k-points, bands at 29 k-points) on 16 vCPUs (AMD EPYC), summing to 2.0 min.", "r²SCAN single point with band energies, 2 runs (7 atoms, bands at 1 k-point): 5 s (4×4×4 k-mesh) and 6 s (5×5×5 k-mesh) on 4 vCPUs (Intel Xeon).", "HSE06 single point with band energies (7 atoms, 5×5×5 k-mesh, bands at 2 k-points): 15 s on 16 vCPUs (AMD EPYC).", "HSE06 single point, 3 runs (28 atoms, cell with vacuum): from 35 s to 46 s (both of those: 6 k-points) on 16 vCPUs (AMD EPYC), summing to 2.0 min.", "Together these used 8.4 vCPU-hours.", "These runs were for 5 cuts of its faces together."]}}